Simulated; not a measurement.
{"material": "Al₀.₁₂₅Ga₀.₈₇₅N/In₀.₀₆₂₅Ga₀.₉₃₇₅N on GaN(0001)", "family": "junctions of wurtzite nitrides and oxides", "design": {"substrate": "GaN", "face": "0001", "first": "Al0.125Ga0.875N", "second": "In0.0625Ga0.9375N"}, "junction": "Al₀.₁₂₅Ga₀.₈₇₅N/In₀.₀₆₂₅Ga₀.₉₃₇₅N on GaN(0001)", "substrate": "GaN", "face": "0001", "method": "VASP. Each layer is strained to the substrate's lattice and relaxed in r²SCAN+rVV10. Its band edges are HSE06's, plus the shift that spin–orbit coupling gives the valence edge in r²SCAN. A superlattice of the two, relaxed in r²SCAN, lines them up. An alloy's conduction edge is the centre of its lowest unfolded valley.", "check_against_measurements": {"summary": "Against ten measured wurtzite junctions, all with GaN or ZnO as one side, changes in the barrier for holes were worse than predicting none. That comes from ScAlN on GaN, which missed a second-hand value (Jin et al., 2020, as quoted by Lonergan et al., 2026) by 0.79 eV. Our DFT code gives the same barrier within 0.01, and the cause is unchecked. Scandium was left out of these rules after that was seen. The other nine missed by 0.07 on average, where their measured barriers average only 0.11 and none is over 0.25, so they miss the bar too. Of four barriers for electrons, two came out at about half the measured value, and one at over twice it. Larger barriers are unchecked, and the gaps weren't scored.", "properties": {"barrier for electrons": {"bar": "missed, with only four measured junctions against the six needed, which were 0.18 eV off on barriers that average 0.33", "least_change_taken_as_resolved": "0.35 eV"}, "barrier for holes": {"bar": "missed, with an error in a change of 0.25 eV, or 0.09 without one junction with scandium, where predicting no change has 0.17 and the bar is half of that", "least_change_taken_as_resolved": "0.35 eV"}}, "failed": {"barrier for holes, counting one junction with scandium, which was then left out of the family": "an error in a change of 0.25 eV, against a bar of 0.09 and 0.17 for predicting no change"}}, "limits": "The atoms are at rest and the interfaces abrupt. Each layer is taken as coherent and uniform, whether or not it could be grown so. This method's gaps are mostly too small, by up to about 0.3 eV in cubic III–V compounds, 0.5 in cubic II–VI ones and 0.9 in ZnO, so it can close a narrow gap that is really open. On this polar face the layers' polarisation gives them fields. The barriers are the steps at the interfaces, without those. An alloy's small cell can split its top valence bands without any strain, which lifts its valence edge. The small cell also mixes the valleys, so the conduction edge can lie 0.3 eV above the cell's lowest level, and is then uncertain by about 0.1. The line-up is the mean over two cuts of the alloy's cell, of which the first is shown.", "definition": "A barrier is the step in energy that a carrier meets in passing from the first layer into the second, as the mean of the superlattice's two interfaces. For electrons it is the second layer's conduction edge less the first's, and for holes the first layer's valence edge less the second's.", "barriers_eV": {"HSE06": {"electrons": -0.316, "holes": -0.187}, "HSE06 with spin–orbit coupling": {"electrons": -0.316, "holes": -0.188}}, "alignment_as_calculated": "of type I, with both carriers in the second layer, though its smaller barrier is near enough to zero for the method's error to change the type", "fields_along_0001_in_the_superlattices_layers_MV_per_cm": [1.0, -1.1], "first_layer": {"material": "Al0.125Ga0.875N", "cell": "one special quasirandom structure of 32 atoms", "unstrained_a_by_Vegards_law_A": 3.172, "mean_strain_in_plane_percent": 0.32, "strain_along_growth_axis_percent": -0.09, "mean_tensile_stress_in_plane_GPa": 1.6, "mean_bond_lengths_A": {"Al–N": 1.899, "Ga–N": 1.949}, "band_gap_eV": {"HSE06": 3.467, "HSE06 with spin–orbit coupling": 3.466}, "HSE06_valleys_above_conduction_edge_eV": {"Γ": [0.0], "U": [2.03, 2.03, 2.03], "K": [2.87], "M": [2.89, 2.9, 2.89]}, "r2SCAN_splitting_of_top_two_valence_bands_by_strain_and_the_cells_low_symmetry_eV": 0.006, "structure_before_relaxing": {"cell_A": [[6.364, 0.0, 0.0], [-3.182, 5.511, 0.0], [0.0, 0.0, 10.291]], "symbols": ["Al", "N", "Ga", "N", "Ga", "N", "Ga", "N", "Ga", "N", "Al", "N", "Ga", "N", "Ga", "N", "Ga", "N", "Ga", "N", "Ga", "N", "Ga", "N", "Ga", "N", "Ga", "N", "Ga", "N", "Ga", "N"], "positions_A": [[0.0, 1.837, 1.286], [0.0, 1.837, 3.216], [1.591, 0.919, 3.859], [1.591, 0.919, 0.643], [0.0, 1.837, 6.432], [0.0, 1.837, 8.361], [1.591, 0.919, 9.004], [1.591, 0.919, 5.788], [-1.591, 4.593, 1.286], [-1.591, 4.593, 3.216], [0.0, 3.674, 3.859], [0.0, 3.674, 0.643], [-1.591, 4.593, 6.432], [-1.591, 4.593, 8.361], [0.0, 3.674, 9.004], [0.0, 3.674, 5.788], [3.182, 1.837, 1.286], [3.182, 1.837, 3.216], [4.773, 0.919, 3.859], [4.773, 0.919, 0.643], [3.182, 1.837, 6.432], [3.182, 1.837, 8.361], [4.773, 0.919, 9.004], [4.773, 0.919, 5.788], [1.591, 4.593, 1.286], [1.591, 4.593, 3.216], [3.182, 3.674, 3.859], [3.182, 3.674, 0.643], [1.591, 4.593, 6.432], [1.591, 4.593, 8.361], [3.182, 3.674, 9.004], [3.182, 3.674, 5.788]]}, "structure_after_relaxing": {"cell_A": [[6.364, 0.0, 0.0], [-3.182, 5.511, 0.0], [0.0, 0.0, 10.3]], "symbols": ["Al", "N", "Ga", "N", "Ga", "N", "Ga", "N", "Ga", "N", "Al", "N", "Ga", "N", "Ga", "N", "Ga", "N", "Ga", "N", "Ga", "N", "Ga", "N", "Ga", "N", "Ga", "N", "Ga", "N", "Ga", "N"], "positions_A": [[0.0, 1.84, 1.289], [-0.0, 1.879, 3.19], [1.584, 0.922, 3.846], [1.553, 0.937, 0.676], [0.0, 1.844, 6.422], [-0.0, 1.839, 8.37], [1.587, 0.919, 9.016], [1.589, 0.919, 5.796], [-1.587, 4.592, 1.289], [-1.556, 4.574, 3.244], [-0.0, 3.668, 3.84], [0.0, 3.633, 0.67], [-1.582, 4.589, 6.421], [-1.586, 4.593, 8.376], [-0.0, 3.671, 9.018], [-0.0, 3.671, 5.739], [3.182, 1.836, 1.28], [3.182, 1.838, 3.225], [4.78, 0.922, 3.846], [4.811, 0.937, 0.676], [3.182, 1.835, 6.431], [3.182, 1.834, 8.385], [4.777, 0.919, 9.016], [4.775, 0.919, 5.796], [1.587, 4.592, 1.289], [1.556, 4.574, 3.244], [3.182, 3.676, 3.855], [3.182, 3.677, 0.654], [1.582, 4.589, 6.421], [1.586, 4.593, 8.376], [3.182, 3.676, 9.005], [3.182, 3.674, 5.805]]}}, "second_layer": {"material": "In0.0625Ga0.9375N", "cell": "one special quasirandom structure of 32 atoms", "unstrained_a_by_Vegards_law_A": 3.204, "mean_strain_in_plane_percent": -0.69, "strain_along_growth_axis_percent": 0.42, "mean_tensile_stress_in_plane_GPa": -3.1, "mean_bond_lengths_A": {"Ga–N": 1.945, "In–N": 2.089}, "band_gap_eV": {"HSE06": 2.964, "HSE06 with spin–orbit coupling": 2.962}, "HSE06_valleys_above_conduction_edge_eV": {"Γ": [0.0], "U": [2.26, 2.26, 2.26], "K": [3.16], "M": [3.35, 3.35, 3.35]}, "r2SCAN_splitting_of_top_two_valence_bands_by_strain_and_the_cells_low_symmetry_eV": 0.008, "structure_before_relaxing": {"cell_A": [[6.364, 0.0, 0.0], [-3.182, 5.511, 0.0], [0.0, 0.0, 10.471]], "symbols": ["In", "N", "Ga", "N", "Ga", "N", "Ga", "N", "Ga", "N", "Ga", "N", "Ga", "N", "Ga", "N", "Ga", "N", "Ga", "N", "Ga", "N", "Ga", "N", "Ga", "N", "Ga", "N", "Ga", "N", "Ga", "N"], "positions_A": [[0.0, 1.837, 1.309], [0.0, 1.837, 3.272], [1.591, 0.919, 3.927], [1.591, 0.919, 0.654], [0.0, 1.837, 6.544], [0.0, 1.837, 8.508], [1.591, 0.919, 9.162], [1.591, 0.919, 5.89], [-1.591, 4.593, 1.309], [-1.591, 4.593, 3.272], [0.0, 3.674, 3.927], [0.0, 3.674, 0.654], [-1.591, 4.593, 6.544], [-1.591, 4.593, 8.508], [0.0, 3.674, 9.162], [0.0, 3.674, 5.89], [3.182, 1.837, 1.309], [3.182, 1.837, 3.272], [4.773, 0.919, 3.927], [4.773, 0.919, 0.654], [3.182, 1.837, 6.544], [3.182, 1.837, 8.508], [4.773, 0.919, 9.162], [4.773, 0.919, 5.89], [1.591, 4.593, 1.309], [1.591, 4.593, 3.272], [3.182, 3.674, 3.927], [3.182, 3.674, 0.654], [1.591, 4.593, 6.544], [1.591, 4.593, 8.508], [3.182, 3.674, 9.162], [3.182, 3.674, 5.89]]}, "structure_after_relaxing": {"cell_A": [[6.364, 0.0, 0.0], [-3.182, 5.511, 0.0], [0.0, 0.0, 10.472]], "symbols": ["In", "N", "Ga", "N", "Ga", "N", "Ga", "N", "Ga", "N", "Ga", "N", "Ga", "N", "Ga", "N", "Ga", "N", "Ga", "N", "Ga", "N", "Ga", "N", "Ga", "N", "Ga", "N", "Ga", "N", "Ga", "N"], "positions_A": [[0.0, 1.837, 1.336], [-0.0, 1.837, 3.447], [1.608, 0.909, 3.969], [1.684, 0.865, 0.591], [0.0, 1.837, 6.544], [0.0, 1.837, 8.511], [1.604, 0.911, 9.129], [1.599, 0.914, 5.917], [-1.582, 4.598, 1.297], [-1.587, 4.595, 3.269], [-0.0, 3.694, 3.969], [0.0, 3.781, 0.591], [-1.599, 4.588, 6.548], [-1.602, 4.587, 8.492], [-0.0, 3.69, 9.129], [0.0, 3.684, 5.917], [3.182, 1.827, 1.297], [3.182, 1.832, 3.269], [4.756, 0.909, 3.969], [4.68, 0.865, 0.591], [3.182, 1.846, 6.548], [3.182, 1.85, 8.492], [4.76, 0.911, 9.129], [4.765, 0.914, 5.917], [1.582, 4.598, 1.297], [1.587, 4.595, 3.269], [3.182, 3.674, 3.913], [3.182, 3.674, 0.661], [1.599, 4.588, 6.548], [1.602, 4.587, 8.492], [3.182, 3.674, 9.166], [3.182, 3.674, 5.872]]}}, "superlattice_before_relaxing": {"cell_A": [[6.364, 0.0, 0.0], [-3.182, 5.511, 0.0], [0.0, 0.0, 31.159]], "symbols": ["Al", "N", "Ga", "N", "Ga", "N", "Ga", "N", "Ga", "N", "Al", "N", "Ga", "N", "Ga", "N", "Ga", "N", "Ga", "N", "Ga", "N", "Ga", "N", "Ga", "N", "Ga", "N", "Ga", "N", "Ga", "N", "Al", "N", "Ga", "N", "Ga", "N", "Al", "N", "Ga", "N", "Ga", "N", "Ga", "N", "Ga", "N", "In", "N", "Ga", "N", "Ga", "N", "Ga", "N", "Ga", "N", "Ga", "N", "Ga", "N", "Ga", "N", "Ga", "N", "Ga", "N", "Ga", "N", "Ga", "N", "Ga", "N", "Ga", "N", "Ga", "N", "Ga", "N", "In", "N", "Ga", "N", "Ga", "N", "Ga", "N", "Ga", "N", "Ga", "N", "Ga", "N", "Ga", "N"], "positions_A": [[0.0, 1.84, 1.289], [0.0, 1.879, 3.19], [1.584, 0.922, 3.846], [1.553, 0.937, 0.676], [0.0, 1.844, 6.422], [0.0, 1.839, 8.37], [1.587, 0.919, 9.016], [1.589, 0.919, 5.796], [-1.587, 4.592, 1.289], [-1.556, 4.574, 3.244], [0.0, 3.668, 3.84], [0.0, 3.633, 0.67], [-1.582, 4.589, 6.421], [-1.586, 4.593, 8.376], [0.0, 3.671, 9.018], [0.0, 3.671, 5.739], [3.182, 1.836, 1.28], [3.182, 1.838, 3.225], [4.78, 0.922, 3.846], [4.811, 0.937, 0.676], [3.182, 1.835, 6.431], [3.182, 1.834, 8.385], [4.777, 0.919, 9.016], [4.775, 0.919, 5.796], [1.587, 4.592, 1.289], [1.556, 4.574, 3.244], [3.182, 3.676, 3.855], [3.182, 3.677, 0.654], [1.582, 4.589, 6.421], [1.586, 4.593, 8.376], [3.182, 3.676, 9.005], [3.182, 3.674, 5.805], [0.0, 1.84, 11.589], [0.0, 1.879, 13.49], [1.584, 0.922, 14.146], [1.553, 0.937, 10.976], [-1.587, 4.592, 11.59], [-1.556, 4.574, 13.545], [0.0, 3.668, 14.14], [0.0, 3.633, 10.97], [3.182, 1.836, 11.58], [3.182, 1.838, 13.525], [4.78, 0.922, 14.146], [4.811, 0.937, 10.976], [1.587, 4.592, 11.59], [1.556, 4.574, 13.545], [3.182, 3.676, 14.155], [3.182, 3.677, 10.955], [0.0, 1.837, 16.786], [0.0, 1.837, 18.897], [1.608, 0.909, 19.419], [1.684, 0.865, 16.041], [0.0, 1.837, 21.994], [0.0, 1.837, 23.961], [1.604, 0.911, 24.579], [1.599, 0.914, 21.367], [-1.582, 4.598, 16.748], [-1.587, 4.595, 18.719], [-0.0, 3.694, 19.419], [0.0, 3.781, 16.041], [-1.599, 4.588, 21.998], [-1.602, 4.587, 23.942], [-0.0, 3.69, 24.579], [0.0, 3.684, 21.367], [3.182, 1.827, 16.748], [3.182, 1.832, 18.719], [4.756, 0.909, 19.419], [4.68, 0.865, 16.041], [3.182, 1.846, 21.998], [3.182, 1.85, 23.942], [4.76, 0.911, 24.579], [4.765, 0.914, 21.367], [1.582, 4.598, 16.748], [1.587, 4.595, 18.719], [3.182, 3.674, 19.364], [3.182, 3.674, 16.112], [1.599, 4.588, 21.998], [1.602, 4.587, 23.942], [3.182, 3.674, 24.616], [3.182, 3.674, 21.322], [0.0, 1.837, 27.258], [0.0, 1.837, 29.369], [1.608, 0.909, 29.892], [1.684, 0.865, 26.513], [-1.582, 4.598, 27.22], [-1.587, 4.595, 29.191], [-0.0, 3.694, 29.892], [0.0, 3.781, 26.513], [3.182, 1.827, 27.22], [3.182, 1.832, 29.191], [4.756, 0.909, 29.892], [4.68, 0.865, 26.513], [1.582, 4.598, 27.22], [1.587, 4.595, 29.191], [3.182, 3.674, 29.836], [3.182, 3.674, 26.584]]}, "superlattice_after_relaxing": {"cell_A": [[6.364, 0.0, 0.0], [-3.182, 5.511, 0.0], [0.0, 0.0, 31.159]], "symbols": ["Al", "N", "Ga", "N", "Ga", "N", "Ga", "N", "Ga", "N", "Al", "N", "Ga", "N", "Ga", "N", "Ga", "N", "Ga", "N", "Ga", "N", "Ga", "N", "Ga", "N", "Ga", "N", "Ga", "N", "Ga", "N", "Al", "N", "Ga", "N", "Ga", "N", "Al", "N", "Ga", "N", "Ga", "N", "Ga", "N", "Ga", "N", "In", "N", "Ga", "N", "Ga", "N", "Ga", "N", "Ga", "N", "Ga", "N", "Ga", "N", "Ga", "N", "Ga", "N", "Ga", "N", "Ga", "N", "Ga", "N", "Ga", "N", "Ga", "N", "Ga", "N", "Ga", "N", "In", "N", "Ga", "N", "Ga", "N", "Ga", "N", "Ga", "N", "Ga", "N", "Ga", "N", "Ga", "N"], "positions_A": [[0.0, 1.842, 1.273], [0.0, 1.881, 3.177], [1.582, 0.924, 3.841], [1.563, 0.933, 0.684], [0.0, 1.845, 6.421], [0.0, 1.84, 8.366], [1.586, 0.92, 9.017], [1.588, 0.92, 5.79], [-1.59, 4.59, 1.296], [-1.558, 4.573, 3.246], [0.0, 3.667, 3.838], [0.0, 3.645, 0.674], [-1.581, 4.591, 6.419], [-1.584, 4.595, 8.372], [0.0, 3.67, 9.018], [0.0, 3.671, 5.734], [3.182, 1.841, 1.287], [3.182, 1.843, 3.227], [4.782, 0.924, 3.841], [4.801, 0.933, 0.684], [3.182, 1.833, 6.429], [3.182, 1.832, 8.381], [4.778, 0.92, 9.017], [4.776, 0.92, 5.79], [1.59, 4.59, 1.296], [1.558, 4.573, 3.246], [3.182, 3.678, 3.863], [3.182, 3.678, 0.633], [1.581, 4.591, 6.419], [1.584, 4.595, 8.372], [3.182, 3.677, 8.994], [3.182, 3.675, 5.808], [0.0, 1.841, 11.596], [0.0, 1.879, 13.503], [1.599, 0.913, 14.132], [1.551, 0.939, 10.975], [-1.592, 4.59, 11.582], [-1.564, 4.569, 13.529], [-0.0, 3.685, 14.127], [0.0, 3.631, 10.969], [3.182, 1.841, 11.571], [3.182, 1.847, 13.51], [4.765, 0.913, 14.132], [4.813, 0.939, 10.975], [1.592, 4.59, 11.582], [1.564, 4.569, 13.529], [3.182, 3.677, 14.167], [3.182, 3.678, 10.938], [0.0, 1.849, 16.797], [-0.0, 1.837, 18.907], [1.608, 0.906, 19.424], [1.68, 0.866, 16.065], [-0.0, 1.835, 21.999], [-0.0, 1.836, 23.967], [1.605, 0.91, 24.579], [1.599, 0.912, 21.373], [-1.575, 4.593, 16.752], [-1.583, 4.591, 18.726], [-0.0, 3.692, 19.43], [-0.0, 3.78, 16.005], [-1.6, 4.587, 22.002], [-1.602, 4.586, 23.947], [-0.0, 3.69, 24.579], [-0.0, 3.682, 21.377], [3.182, 1.826, 16.762], [3.182, 1.83, 18.732], [4.756, 0.906, 19.424], [4.684, 0.866, 16.065], [3.182, 1.845, 22.0], [3.182, 1.849, 23.945], [4.759, 0.91, 24.579], [4.765, 0.912, 21.373], [1.575, 4.593, 16.752], [1.583, 4.591, 18.726], [3.182, 3.673, 19.367], [3.182, 3.674, 16.134], [1.6, 4.587, 22.003], [1.602, 4.586, 23.947], [3.182, 3.673, 24.617], [3.182, 3.674, 21.328], [0.0, 1.837, 27.248], [0.0, 1.836, 29.358], [1.604, 0.909, 29.889], [1.686, 0.864, 26.514], [-1.582, 4.598, 27.218], [-1.586, 4.596, 29.191], [0.0, 3.691, 29.884], [-0.0, 3.782, 26.514], [3.182, 1.826, 27.221], [3.182, 1.831, 29.196], [4.76, 0.909, 29.889], [4.679, 0.865, 26.514], [1.582, 4.598, 27.218], [1.586, 4.596, 29.191], [3.182, 3.675, 29.832], [3.182, 3.674, 26.586]]}, "run_times": ["r²SCAN+rVV10 relaxation of a strained layer in VASP, 2 runs (32 atoms): 1,412 to 2,400 s each on 16 vCPUs (AMD EPYC, Intel Xeon).", "r²SCAN and HSE06 levels of a strained layer in VASP, 2 runs (32 atoms): 2,507 to 2,691 s each on 16 vCPUs (Intel Xeon).", "r²SCAN levels of a strained layer, without and with spin–orbit coupling, in VASP, 2 runs (32 atoms): 847 to 1,528 s each on 16 vCPUs (Intel Xeon).", "r²SCAN relaxation of the superlattice in VASP, 2 runs (96 atoms): 1,054 to 3,750 s each on 60 vCPUs (AMD EPYC, Intel Xeon)."]}